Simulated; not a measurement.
{"formula": "BaZnZr2N4", "space_group": "Cmcm", "property": "Bader charges", "method": {"name": "r²SCAN, with Bader's analysis of the density", "program": "our DFT code", "known_error": "In our tests on over 100 crystals, our DFT code's and VASP's mean charges of an element differed by 0.01 e in the median, and by about 0.3 e at most, in perchlorates, where our DFT code's match a calculation with all the electrons."}, "notes": ["Sites are numbered by element in the order of the structure's list, and are given only where an element's atoms differ by 0.05 e or more.", "A Bader charge is not an oxidation state: in a salt it's usually smaller, and in an alloy it also counts how the atoms share the space.", "Our own script averages the atoms' charges, and gives any maximum of the density on a bond between two like atoms of a non-metal or metalloid to those atoms."], "values": {"mean_charges_e": {"Ba": 1.39, "Zn": 0.97, "Zr": 2.33, "N": -1.76}, "charges_of_unlike_sites_e": {"N1": -1.83, "N2": -1.72, "N3": -1.73}, "mean_basin_volumes_Å3": {"Ba": 21.5, "Zn": 9.4, "Zr": 11.3, "N": 14.4}}, "structure": {"cell": {"a": 3.38, "b": 11.412, "c": 11.536}, "sites": [["Ba", "4c", 0, 0.0986, 0.25], ["Zn", "4c", 0, 0.83, 0.25], ["Zr", "8f", 0, 0.3644, 0.0499], ["N", "4a", 0, 0, 0], ["N", "4c", 0, 0.4189, 0.25], ["N", "8f", 0, 0.2556, 0.5994]], "relaxed_in": "r²SCAN", "starting_structure": "a calculated one from the Alexandria database"}, "ground_state": {"method": "r²SCAN", "program": "our DFT code", "energy_above_hull_meV_per_atom": 0, "magnetic_order": "none"}, "notes_on_the_results": {"notes": ["The remaining notes are on the crystal's structure and ground state.", "At its size, the gap in r²SCAN is typically 20 to 40% too narrow, by our tests, and can be under half the real one."]}, "run_times": {"this_property": ["Our DFT code, r²SCAN single point with Bader charges (16 atoms, 192 k-points): 36 s on 4 vCPUs (AMD EPYC)."]}}